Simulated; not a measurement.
{"property": "binding of a point defect to a dislocation", "host": "AlSb", "host_structure": "zinc-blende", "dislocation": "30° Shockley partial", "burgers_vector": "1/6⟨112⟩, 2.52 Å long", "line": "⟨110⟩", "glide_plane": "{111}", "core": "Sb core", "form": "glide set, with its core atoms paired along the line", "defect": "Zn in place of Al", "series": ["Substitutes for Al, and its vacancy, at the 30° Shockley partial (Sb core) in AlSb, by defect", "Zn in place of Al at the dislocations of AlSb, by dislocation"], "definition": "The defect's energy in the perfect crystal less that at its best place found at the core, each over the same cell without it, so that a positive value means attraction. The defect is defined by the atoms added and removed, and may take any shape. The main value has the Fermi level at the middle of each method's own gap, and on each side the charge that HSE06 makes stable there, among those found. The cores' own bands keep their filling.", "cell": "A periodic cell of 576 atoms, 17.5 Å long along the line, has two straight dislocations of opposite sign, joined by a ribbon of intrinsic stacking fault. Each lies 21 Å from the nearest other, and the cell was strained to cancel its mean stress, except along the line. The two cores are chemically unlike, and can carry opposite charges, which shifts each one's electrostatic potential. One dislocation takes the defect.", "method": "Plane-wave PAW DFT in our DFT code, at 0 K, with no vibrations or spin–orbit coupling. Every run has a cutoff of 330 eV (the middle of its fade, and below the program's default for many elements), with our DFT code's larger frozen core for Sb, and Gaussian smearing of 0.01 eV. r²SCAN relaxed the structures, at its own lattice. The values in HSE06 and a dielectric-dependent r²SCAN hybrid (9.7% exact exchange, which is 1/ε∞ in r²SCAN) are single points on those. Each supercell's energy follows our DFT code's search for lower electronic states, magnetic ones included. The reference is a perfect supercell of 576 atoms with the same length along the line. Forces are under 0.02 eV/Å, at the k-point (¼, ¼, ¼). Charged cells have Kumagai and Oba's correction, with r²SCAN's static permittivity (a mean of 11.6), and the two cells are aligned by the potential at the atoms farthest from the cores. A charge counts only where our own test finds its carriers bound to the defect, and not spread through the cell or along a core. A carrier that only a hybrid's own relaxation would trap is missed.", "search": "At the core the learned potential PET-MAD made 68 relaxations, from unlike sites and from random leaps. At each charge of the main search another learned potential relaxed 48 starts. DFT relaxed 22 structures: the lowest of those and some sites picked for their strain or bonding, and at other charges its own lowest and some with a bond opened. The perfect crystal was searched likewise, with 5 in DFT.", "known_errors": "This kind of calculation missed its small check against measurements. In Si, r²SCAN binds neutral O 44% and neutral B 90% more strongly than measured, and neutral Au 53% more weakly, though measurements average over sites. A weaker check of sites, mostly against images of nitride alloys, passed with 9 of 10: in eight cases in GaN, AlN and diamond (four from one experiment) r²SCAN puts the solute on the observed side of the core, as its size alone would, and in GaN it picks the dislocation that gathers more Al, but not the one that gathers more Mg. Binding energies in other hosts, and the charge levels, are unchecked. In 15 repeats, a cell with 1.8 times the atoms changed r²SCAN's binding by 0.025 eV (3%) on average, and by up to 0.08 eV (20%) for a charged dopant in GaAs. In 5, a longer line changed it by 0.016 eV (1%) on average. In 29 random cases, two searches from different seeds, one twice as wide and neither with exchanges of atoms, gave main values within 0.05 eV in 25. For a vacancy and an interstitial in SiC they differed by 0.6 and 0.7 eV (19 and 66%). In 6 cases the energy at some charge differed by over 0.1 eV, so the other charges and the levels are less sure. On 67 bindings in 14 semiconductors, r²SCAN in VASP differed by 0.024 eV (2%) on average, and at most by 0.18 eV (43%), for Cu in InP. That leaves out five in which VASP ended in another spin state, and those in which it gave no value. In 58 tests of r²SCAN, PBEsol and RPBE on small cells, these settings gave forces within 0.5% of those at 600 eV with the default cores.", "doubts": ["A charged defect's binding here includes the electrostatic potential of a charged line, which depends on the distance to the other core, and in a real crystal on its screening."], "charge": {"at_the_core": -1, "in_the_perfect_crystal": -1}, "binding_energy_eV": {"r²SCAN": 0.3, "HSE06": 0.33, "dielectric-dependent r²SCAN hybrid": 0.32}, "agreement": "All find attraction. They span 0.03 eV, or 9% of their mean size.", "by_charge": {"+1": {"r²SCAN at the core": "leaves holes in a band", "r²SCAN in the perfect crystal": "leaves holes in a band"}, "0": {"r²SCAN at the core": "leaves holes in a band", "r²SCAN in the perfect crystal": "leaves holes in a band"}, "−1": {"r²SCAN at the core": "4 Sb at 2.66–2.70 Å, 0.0 μB", "r²SCAN in the perfect crystal": "4 Sb at 2.64 Å, 0.0 μB", "binding_eV": {"r²SCAN": 0.3, "HSE06": 0.33}}, "−2": {"r²SCAN at the core": "4 Sb at 2.66–2.70 Å, 1.0 μB, but not stable while the clean core is neutral, so the core itself may hold these carriers", "r²SCAN in the perfect crystal": "not calculated"}, "−3": {"r²SCAN at the core": "4 Sb at 2.61–2.74 Å, 0.0 μB, but not stable while the clean core is neutral, so the core itself may hold these carriers", "r²SCAN in the perfect crystal": "not calculated"}}, "charge_levels": {"about": "Transitions between the charges that count, in eV above the perfect crystal's valence edge, so with no shallow, hydrogen-like ones. HSE06 has only the charges that r²SCAN makes stable in or near its gap, at the core or in the crystal. The core's are given only within the window in which the clean core stays neutral, as judged by the clean array's bands and by opening a bond to trap two carriers.", "r²SCAN": {"crystal's_gap": 1.52, "in_the_perfect_crystal": "none found", "window": [0.14, 0.78], "at_the_core": "none found", "binding_eV_with_the_Fermi_level_at_the_window's_ends": [0.3, 0.3]}, "HSE06": {"crystal's_gap": 1.79, "in_the_perfect_crystal": "none found", "window": [0.14, 1.01], "at_the_core": "none found", "binding_eV_with_the_Fermi_level_at_the_window's_ends": [0.33, 0.33]}}, "by_place": {"about": "r²SCAN's binding at each unlike place that it relaxed, with the charge −1 there and in the perfect crystal.", "columns": ["x from the core's middle (Å)", "y", "the clean site's volume (% over the crystal's)", "nearest atoms", "binding (eV)"], "rows": [[2.1, 0.0, 7.0, "4 Sb at 2.66–2.70 Å", 0.3], [-2.4, 0.0, 6.5, "4 Sb at 2.66–2.70 Å", 0.29], [0.5, 3.5, 3.2, "4 Sb at 2.61–2.74 Å", 0.23], [0.6, 3.5, 3.2, "4 Sb at 2.62–2.74 Å", 0.23], [2.3, 0.0, -0.9, "4 Sb at 2.62–2.65 Å", 0.21], [1.2, -7.3, -2.6, "4 Sb at 2.60–2.62 Å", 0.03], [-9.6, 10.7, 0.1, "4 Sb at 2.64 Å", -0.01, "between the dislocations"]]}, "structures_in_r²SCAN": {"about": "Of the main states. Atoms are given in Å from the guest, with z along the line, and at the core y normal to {111}. The crystal's nearest neighbours are 2.68 Å apart. A Löwdin charge depends on its basis, and suits only a comparison of the two places.", "clean_core": {"period_ang": 8.74, "in_8.74_ang_of_line": {"rings_of_3_4_5_or_7_atoms": {"5": 3}, "atoms_without_their_four_usual_neighbours": {"Sb bonded to 3 Al and 1 Sb": 2}}, "shortest_and_longest_bonds_ang": {"Al–Sb": [2.63, 2.77], "Sb–Sb": [2.93, 2.93]}, "least_and_greatest_bond_angle_deg": [92, 124]}, "at_the_core": {"ang_from_the_core's_middle": 2.1, "side": "level with its middle", "clean_site's_Voronoi_volume_percent_over_the_crystal's": 7.0, "clean_site's_neighbours": {"Sb": 4}, "electron's_potential_energy_at_the_clean_site_over_the_far_atoms'_eV": -0.37, "nearest_atoms": "4 Sb at 2.66–2.70 Å", "ang_off_its_site": 0.01, "host_atoms_that_moved_over_0.3_bonds": 0, "Lowdin_charge_e": 1.16, "moment_added_to_the_cell_muB": 0.0, "charge_correction_eV": 0.06, "atoms": ["Zn 0.00 0.00 0.00", "Sb 1.43 -0.92 2.04", "Sb -0.27 2.58 -0.60", "Sb 1.20 -0.88 -2.21", "Sb -2.26 -1.06 1.01", "Al -1.59 3.48 1.49", "Al 0.17 -0.01 4.17", "Al 2.24 3.54 -0.48", "Al -2.30 -3.67 0.42", "Al 3.88 0.00 1.99", "Al 1.44 -3.53 -2.14", "Al 3.71 0.00 -2.37", "Al 1.49 -3.57 2.25", "Al 0.19 0.00 -4.53", "Sb -0.23 2.63 3.74", "Sb -2.23 -1.10 3.93", "Al -4.64 0.02 0.78", "Al -1.56 3.48 -2.83", "Sb 3.60 2.67 1.72"]}, "in_the_perfect_crystal": {"nearest_atoms": "4 Sb at 2.64 Å", "ang_off_its_site": 0.0, "host_atoms_that_moved_over_0.3_bonds": 0, "Lowdin_charge_e": 1.17, "moment_added_to_the_cell_muB": 0.0, "charge_correction_eV": 0.06, "atoms": ["Zn 0.00 0.00 0.00", "Sb 1.24 -0.88 -2.15", "Sb 1.24 -0.88 2.15", "Sb 0.00 2.64 0.00", "Sb -2.49 -0.88 0.00", "Al 2.48 3.56 0.00", "Al 0.02 -0.02 4.34", "Al -3.77 -0.02 2.15", "Al -2.53 -3.53 0.00", "Al 3.75 -0.02 -2.19", "Al -1.24 3.56 2.15", "Al 3.75 -0.02 2.19", "Al -3.77 -0.02 -2.15", "Al -1.24 3.56 -2.15", "Al 0.02 -0.02 -4.35", "Al 1.27 -3.53 -2.19", "Al 1.27 -3.53 2.19"]}}, "run_times": ["r²SCAN relaxation of the host alone in the dipole's cell, with a search for lower electronic states, in our DFT code (576 atoms): 37 s on one H100.", "a search of a defect's sites and shapes, with the learned potential PET-MAD, 2 runs (576 atoms): 143 to 160 s each on 16 vCPUs (AMD EPYC).", "r²SCAN relaxation of the defect in the dipole's cell, with a search for lower electronic states, in our DFT code, 22 runs (576 atoms): 35 to 94 s each on one H100.", "relaxations with a learned potential, and not DFT, 8 runs (576 atoms): 4 to 12 s each on one shared H100.", "r²SCAN relaxation of the host after the guest has left, in the dipole's cell, with a search for lower electronic states, in our DFT code (576 atoms): 53 s on one H100.", "HSE06 single point of the defect in the dipole's cell, with a search for lower electronic states, in our DFT code, 3 runs (576 atoms): 65 to 68 s each on one H100.", "HSE06 single point of the host alone in the dipole's cell, with a search for lower electronic states, in our DFT code (576 atoms): 66 s on one H100.", "r²SCAN relaxation of carriers that the clean core traps, in the dipole's cell, with a search for lower electronic states, in our DFT code, 2 runs (576 atoms): 40 to 42 s each on one H100.", "HSE06 single point of carriers that the clean core traps, in the dipole's cell, with a search for lower electronic states, in our DFT code (576 atoms): 70 s on one H100.", "dielectric-dependent r²SCAN hybrid single point of the defect in the dipole's cell, with a search for lower electronic states, in our DFT code (576 atoms): 93 s on one H100.", "dielectric-dependent r²SCAN hybrid single point of the host alone in the dipole's cell, with a search for lower electronic states, in our DFT code (576 atoms): 89 s on one H100.", "r²SCAN relaxation of the host alone in the perfect supercell, with a search for lower electronic states, in our DFT code (576 atoms): 31 s on one H100.", "r²SCAN relaxation of the defect in the perfect supercell, with a search for lower electronic states, in our DFT code, 5 runs (576 atoms): 36 to 71 s each on one H100.", "HSE06 single point of the defect in the perfect supercell, with a search for lower electronic states, in our DFT code (576 atoms): 65 s on one H100.", "HSE06 single point of the host alone in the perfect supercell, with a search for lower electronic states, in our DFT code (576 atoms): 67 s on one H100.", "dielectric-dependent r²SCAN hybrid single point of the defect in the perfect supercell, with a search for lower electronic states, in our DFT code (576 atoms): 94 s on one H100.", "dielectric-dependent r²SCAN hybrid single point of the host alone in the perfect supercell, with a search for lower electronic states, in our DFT code (576 atoms): 93 s on one H100."]}